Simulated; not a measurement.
{"formula": "Sc8MgAg2", "space_group": "C2/m", "property": "magnetic ground state among collinear orders", "method": {"name": "r²SCAN", "program": "dft", "known_error": "On metals with no moment on V to Ni or in an f shell in our tests, it told rightly whether a magnet has a net moment or is an antiferromagnet in 4 of 7, gave moments to 7 of 18 that have no magnetic order, and made weak magnets' moments several times too large. Its competing phases and elements may have used any of our builds. Put on one zero, their energies agreed within 0.13 meV per atom in nine of ten, but about one magnetic run in fifty ended in another state."}, "notes": ["The moments are spins alone, and a site's is that within a sphere whose radius is about 0.4 of its atom's shortest bond.", "A label such as Sc1 counts that element's sites, in the structure's order.", "The polarisation is averaged over about 0.1 eV."], "caution": "Some of these results are doubtful; see the notes after them.", "values": {"magnetic_order": "ferromagnetic", "kind_of_order_is_decided_in_this_method": false, "net_moment_μB_per_formula_unit": 2.49, "magnetisation_T": 0.12, "site_moments_μB": {"Sc1": 0.29, "Sc3": 0.12, "Sc4": 0.23}, "spin_polarisation_at_fermi_level_percent": 14, "list_of_orders": [{"order": "parallel spins", "energy_meV_per_magnetic_atom": 0}, {"order": "spins opposed in all of the Sc1–Sc1 pairs at 4.90 Å and half at 4.96 Å (0.3 μB on only half of the Sc)", "energy_meV_per_magnetic_atom": 5.0}, {"order": "spins opposed in none of the Sc1–Sc1 pairs at 4.90 Å, all at 4.96 Å and none of the Sc4–Sc4 pairs at 5.32 Å", "energy_meV_per_magnetic_atom": 5.1}]}, "structure": {"cell": {"a": 15.069, "b": 4.897, "c": 7.761, "beta": 118.44}, "sites": [["Sc", "4i", 0.0994, 0, 0.4668], ["Sc", "4i", 0.1862, 0, 0.9545], ["Sc", "4i", 0.3487, 0, 0.789], ["Sc", "4i", 0.4399, 0, 0.2716], ["Mg", "2a", 0, 0, 0], ["Ag", "4i", 0.2802, 0, 0.3686]], "relaxed_in": "r²SCAN", "starting_structure": "a calculated one from the Alexandria database"}, "ground_state": {"method": "r²SCAN", "program": "dft", "energy_above_hull_meV_per_atom": 65}, "notes_on_the_results": {"notes": ["By their coarse meshes of k-points, the list's energies can be several meV off.", "The magnetic order is undecided, since the lowest states are too close to rank with confidence. One of them has opposed spins and no net moment, and the values are for another. DFT often gives a metal weak moments that the real one lacks, so this one's may not be real.", "This is the lowest state found from 25 collinear starts. The list's distances and energies, per magnetic atom, are from rougher runs with fewer k-points, on the structure relaxed from parallel spins. With the two compared states relaxed and with the full k-points, the best other state lies 1.7 meV per magnetic atom higher. The list leaves out further states, from +6.8 up. The atoms that count as magnetic here are half of the Sc."]}}